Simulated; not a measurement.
{"formula": "C18H15NO6", "space_group": "P-1", "property": "orbital make-up of the electronic states", "method": {"name": "r²SCAN+rVV10, with Löwdin's projections of the states", "program": "our DFT code", "known_error": "In our tests on 61 crystals, our DFT code and VASP agreed within 0.05 eV on a centre and 1 point on a share nine times in ten, but another choice of orbitals often changes a share by 10 to 60% of itself, and typically moves a centre by 0.1 eV, or by 0.3 for an early metal's d and 0.7 for a metal's p."}, "notes": ["Our DFT code projects the states on free atoms' orbitals, made orthogonal by Löwdin's method, and our own script averages over energy, so counts and shares are approximate.", "A shell's centre is the mean energy of the middle 80% of its filled states, over all its element's atoms, and its marks are the means around their 10% and 90% points. Its count includes its share of the bonds, so a formally empty shell has one too.", "What a shell has below the lowest energy that is counted, as in the 2s bands of N, O and F, is left out, so its count can be short.", "Energies are from the valence-band top, and states are counted down to −12 eV. A shell may have gaps between its marks, so its centre is a mean and needn't be a level. Weight in a distant band can pull a mark far out, and the centre too.", "The shares of the highest filled and the lowest empty state are means over any states that are degenerate with them. Those within 0.3 eV can differ, since a flatter band nearby can outweigh that state.", "The rest of the states lies in shells that aren't named, such as most elements' outer s, or in no orbital, as between the atoms.", "The remaining notes are on the crystal's structure and ground state.", "In a crystal of molecules, the gap in r²SCAN+rVV10 was typically 35 to 45% narrower than by G₀W₀ in our tests."], "values": {"filled_shells": {"C 2p": {"electrons_per_atom": 2.7, "centre_eV": -4.18, "lower_mark_eV": -8.5, "upper_mark_eV": -0.5}, "H 1s": {"electrons_per_atom": 0.7, "centre_eV": -5.4, "lower_mark_eV": -9.0, "upper_mark_eV": -1.3}, "O 2p": {"electrons_per_atom": 4.4, "centre_eV": -3.48, "lower_mark_eV": -7.8, "upper_mark_eV": -0.9}, "N 2p": {"electrons_per_atom": 1.8, "centre_eV": -7.75, "lower_mark_eV": -8.6, "upper_mark_eV": -6.3}}, "shares_within_0.3_eV_of_the_valence_band_top_percent": {"C 2p": 63, "O 2p": 20, "H 1s": 12, "the rest": 5}, "shares_within_0.3_eV_of_the_conduction_band_bottom_percent": {"O 2p": 42, "C 2p": 30, "N 2p": 25, "the rest": 3}, "shares_of_the_highest_filled_state_percent": {"C 2p": 48, "O 2p": 43, "H 1s": 5, "the rest": 4}, "shares_of_the_lowest_empty_state_percent": {"O 2p": 42, "C 2p": 29, "N 2p": 25, "the rest": 3}}, "structure": {"cell": {"a": 8.084, "b": 8.419, "c": 12.417, "alpha": 90.38, "beta": 77, "gamma": 62.9}, "sites": [["C", "2i", 0.022, 0.2775, 0.4601], ["C", "2i", 0.0655, 0.3427, 0.3607], ["C", "2i", 0.0914, 0.9287, 0.2377], ["C", "2i", 0.1065, 0.3112, 0.9056], ["C", "2i", 0.1161, 0.1459, 0.633], ["C", "2i", 0.1342, 0.7303, 0.9673], ["C", "2i", 0.1494, 0.2227, 0.528], ["C", "2i", 0.2364, 0.3521, 0.3278], ["C", "2i", 0.3009, 0.8654, 0.2003], ["C", "2i", 0.3196, 0.2342, 0.497], ["C", "2i", 0.3158, 0.2453, 0.8679], ["C", "2i", 0.3601, 0.2976, 0.3974], ["C", "2i", 0.3995, 0.9293, 0.0989], ["C", "2i", 0.416, 0.3085, 0.7684], ["C", "2i", 0.4261, 0.8908, 0.2715], ["C", "2i", 0.4419, 0.2692, 0.9417], ["C", "2i", 0.4602, 0.666, 0.1592], ["C", "2i", 0.4761, 0.0452, 0.8296], ["H", "2i", 0.0093, 0.0749, 0.2593], ["H", "2i", 0.0332, 0.6134, 0.6922], ["H", "2i", 0.0358, 0.8899, 0.1756], ["H", "2i", 0.1099, 0.7322, 0.5159], ["H", "2i", 0.1458, 0.8465, 0.9367], ["H", "2i", 0.1735, 0.6299, 0.8975], ["H", "2i", 0.2259, 0.6717, 0.0236], ["H", "2i", 0.2717, 0.4017, 0.2504], ["H", "2i", 0.322, 0.0243, 0.047], ["H", "2i", 0.3417, 0.4043, 0.7156], ["H", "2i", 0.3717, 0.9553, 0.357], ["H", "2i", 0.3824, 0.3339, 0.0275], ["H", "2i", 0.419, 0.1917, 0.5491], ["H", "2i", 0.4351, 0.55, 0.1544], ["H", "2i", 0.4453, 0.9325, 0.8264], ["O", "2i", 0.0152, 0.5561, 0.1212], ["O", "2i", 0.0564, 0.8474, 0.338], ["O", "2i", 0.0647, 0.2057, 0.976], ["O", "2i", 0.2354, 0.0825, 0.6862], ["O", "2i", 0.3713, 0.708, 0.5643], ["O", "2i", 0.3973, 0.6882, 0.734], ["N", "2i", 0.4569, 0.6986, 0.636]], "relaxed_in": "r²SCAN+rVV10", "starting_structure": "a measured one from the Crystallography Open Database"}, "ground_state": {"method": "r²SCAN+rVV10", "program": "our DFT code", "energy_above_hull_meV_per_atom": 431, "magnetic_order": "none"}, "notes_on_the_results": {"notes": ["The remaining notes are on the crystal's structure and ground state.", "Its volume ends 5% smaller than in the measured structure from which it began. The calculation leaves out thermal and zero-point expansion."]}, "run_times": {"this_property": ["Our DFT code, r²SCAN+rVV10 single point with density of states (80 atoms, 48 k-points, 320-point k-mesh for the density of states): 3.3 min on 16 vCPUs (AMD EPYC)."]}}